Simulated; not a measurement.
{"formula": "HfTi5", "space_group": "P-62m", "property": "electric field gradients and quadrupole couplings", "method": {"name": "r²SCAN", "program": "dft", "known_error": "In our tests on 74 crystals, 83 quadrupole couplings of various elements lay typically 10% from the measured ones, and within 25% four times in five, though small ones can be far off."}, "notes": ["The gradients are for atoms at rest. Vzz is the tensor's principal value of largest size. A coupling is the size of eQVzz/h, for the isotope's tabulated quadrupole moment Q (Stone, IAEA, INDC(NDS)-0833, 2021). A site's number counts its element's sites in the structure's order.", "Spin–orbit coupling is left out, which can move the gradients at and beside Hf. In our tests it moved some heavy elements' by next to nothing, and Bi's in Bi₂Se₃ by over half."], "caution": "Some of these results are doubtful; see the notes after them.", "structure": {"cell": {"a": 5.18, "c": 4.69}, "sites": [["Hf", "1a", 0, 0, 0], ["Ti", "2c", "1/3", "2/3", 0], ["Ti", "3g", 0.3491, 0, 0.5]], "relaxed_in": "r²SCAN", "starting_structure": "a calculated one from the Open Quantum Materials Database"}, "values": {"sites": {"Hf": {"Vzz_1e21_V_per_m2": 12.4, "asymmetry": 0.0, "isotope": "177Hf", "quadrupole_coupling_size_MHz": 1007, "highest_NQR_line_MHz": 216}, "Ti1": {"Vzz_1e21_V_per_m2": 1.67, "asymmetry": 0.0, "Vzz_axis": "along c", "isotope": "49Ti", "quadrupole_coupling_size_MHz": 9.98, "highest_NQR_line_MHz": 2.14}, "Ti2": {"Vzz_1e21_V_per_m2": 1.92, "asymmetry": 0.72, "Vzz_axis": "along c", "isotope": "49Ti", "quadrupole_coupling_size_MHz": 11.5, "highest_NQR_line_MHz": 2.32}}}, "ground_state": {"method": "r²SCAN", "program": "dft", "energy_above_hull_meV_per_atom": 39, "magnetic_order": "none"}, "notes_on_the_results": {"notes": ["At Hf, a coarser mesh of k-points may change the gradient by up to a quarter, or by 0.04 × 10²¹ V/m² where it is small."]}, "run_times": {"this_property": ["r²SCAN single point with electric field gradients (6 atoms, 4,608 k-points): 18 s on 16 vCPUs (AMD EPYC).", "r²SCAN single point with electric field gradients (6 atoms, 2,016 k-points): 38 s on 4 vCPUs (AMD EPYC).", "Together these used 7.3 vCPU-minutes."]}}